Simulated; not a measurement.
{"formula": "Bi4O7", "space_group": "P-1", "property": "Bader charges", "method": {"name": "r²SCAN, with Bader's analysis of the density", "program": "our DFT code", "known_error": "In our tests on over 100 crystals, our DFT code's and VASP's mean charges of an element differed by 0.01 e in the median, and by about 0.3 e at most, in perchlorates, where our DFT code's match a calculation with all the electrons."}, "notes": ["Sites are numbered by element in the order of the structure's list, and are given only where an element's atoms differ by 0.05 e or more.", "A Bader charge is not an oxidation state: in a salt it's usually smaller, and in an alloy it also counts how the atoms share the space.", "Our own script averages the atoms' charges, and gives any maximum of the density on a bond between two like atoms of a non-metal or metalloid to those atoms.", "The values leave out spin–orbit coupling.", "The remaining notes are on the crystal's structure and ground state.", "The gap in r²SCAN is typically 20 to 30% too narrow, by our tests."], "values": {"mean_charges_e": {"Bi": 2.13, "O": -1.22}, "charges_of_unlike_sites_e": {"Bi1": 2.62, "Bi2": 2.63, "Bi3": 1.94, "Bi4": 1.96, "Bi5": 2.0, "O1": -1.18, "O2": -1.22, "O3": -1.2, "O4": -1.2, "O5": -1.2, "O6": -1.26, "O7": -1.25}, "mean_basin_volumes_Å3": {"Bi": 17.6, "O": 14.5}}, "structure": {"cell": {"a": 6.77, "b": 7.01, "c": 7.816, "alpha": 72.7, "beta": 88.79, "gamma": 76.6}, "sites": [["Bi", "1a", 0, 0, 0], ["Bi", "1b", 0, 0, 0.5], ["Bi", "2i", 0.2635, 0.4889, 0.3809], ["Bi", "2i", 0.2737, 0.5203, 0.8749], ["Bi", "2i", 0.4842, 0.0067, 0.7586], ["O", "2i", 0.1115, 0.9113, 0.7733], ["O", "2i", 0.102, 0.6819, 0.535], ["O", "2i", 0.1068, 0.6836, 0.1302], ["O", "2i", 0.2859, 0.0462, 0.4371], ["O", "2i", 0.2842, 0.0677, 0.0237], ["O", "2i", 0.4758, 0.376, 0.6905], ["O", "2i", 0.4739, 0.3386, 0.132]], "relaxed_in": "r²SCAN", "starting_structure": "a measured one from the Crystallography Open Database"}, "ground_state": {"method": "r²SCAN", "program": "our DFT code", "energy_above_hull_meV_per_atom": 0, "magnetic_order": "none"}, "run_times": {"this_property": ["Our DFT code, r²SCAN single point with Bader charges (22 atoms, 120 k-points): 18 s on 16 vCPUs (AMD EPYC)."]}}